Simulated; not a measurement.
{"formula": "LiMnNiGe", "space_group": "F-43m", "property": "relaxed structure and formation energy", "method": {"name": "r²SCAN", "program": "dft", "known_error": "On magnetic metals in our tests, it missed measured formation enthalpies by 0.08 eV per atom and volumes by 2% on average. Its competing phases and elements may have used any of our builds. Put on one zero, their energies agreed within 0.13 meV per atom in nine of ten, but about one magnetic run in fifty ended in another state."}, "notes": ["A learned potential took the relaxation's first steps, and DFT finished it. No distortion of lower symmetry was looked for, except any that an order of spins or orbitals brings, so the crystal may be unstable against one.", "The hull is built from a list of measured and predicted phases of these elements, in the same method. Most of those were relaxed by a learned potential and then loosely by DFT, which in a few left the potential's cell as it was.", "In our tests the cohesive energies of 22 transition metals missed by 0.4 eV per atom on average, and a compound carries its elements' errors in proportion.", "The states at the Fermi level are averaged over about 0.1 eV.", "Our list of phases has no other structure of this formula, so none was compared.", "r²SCAN can give a metal moments that are too large, or that the real one lacks, and can choose the wrong order."], "values": {"formation_energy_eV_per_atom": -0.346, "energy_above_hull_meV_per_atom": 8, "cohesive_energy_eV_per_atom": 3.68, "band_gap_eV": 0.0, "states_at_fermi_level_per_eV_per_atom": 0.17, "unenhanced_sommerfeld_coefficient_mJ_per_K2_per_mol_of_atoms": 0.4, "density_g_per_cm3": 6.53, "volume_Å3_per_atom": 12.29, "magnetic_order": "ferromagnetic", "kind_of_order_is_decided_in_this_method": true, "net_moment_μB_per_formula_unit": 4.0, "dimensions_of_bonding": 3, "is_polar": false, "nearest_neighbours_Å": {"Li–Ge": 2.52, "Li–Mn": 2.52, "Mn–Ni": 2.52}, "neighbours": {"Li": "4 Mn at 2.52 Å, 4 Ge at 2.52 Å and 6 Ni at 2.91 Å", "Mn": "4 Ni at 2.52 Å, 4 Li at 2.52 Å and 6 Ge at 2.91 Å", "Ni": "4 Mn at 2.52 Å, 4 Ge at 2.52 Å and 6 Li at 2.91 Å", "Ge": "4 Li at 2.52 Å, 4 Ni at 2.52 Å and 6 Mn at 2.91 Å"}, "lowest_mixture_of_other_formulas": [{"formula": "MnNiGe", "space_group": "P-62m", "share_of_atoms": 0.321, "formation_energy_eV_per_atom": -0.334, "structure_is_from": "our own calculations"}, {"formula": "Li2MnGe", "space_group": "P4/nmm", "share_of_atoms": 0.286, "formation_energy_eV_per_atom": -0.371, "structure_is_from": "our own calculations"}, {"formula": "Li3Ni2Ge2", "space_group": "R-3m", "share_of_atoms": 0.25, "formation_energy_eV_per_atom": -0.399, "structure_is_from": "Alexandria"}, {"formula": "MnNi", "space_group": "Pm-3m", "share_of_atoms": 0.143, "formation_energy_eV_per_atom": -0.292, "structure_is_from": "the Materials Project"}], "energy_above_that_mixture_meV_per_atom": 8}, "structure": {"cell": {"a": 5.814}, "sites": [["Li", "4a", 0, 0, 0], ["Mn", "4c", 0.25, 0.25, 0.25], ["Ni", "4b", 0.5, 0.5, 0.5], ["Ge", "4d", 0.75, 0.75, 0.75]], "relaxed_in": "r²SCAN", "before_relaxation": {"source": "a calculated one from the Open Quantum Materials Database", "space_group": "F-43m", "cell": {"a": 5.834}, "sites": [["Li", "4a", 0, 0, 0], ["Mn", "4c", 0.25, 0.25, 0.25], ["Ni", "4b", 0.5, 0.5, 0.5], ["Ge", "4d", 0.75, 0.75, 0.75]]}}, "notes_on_the_results": {"notes": ["The formation energy is relative to bcc Li, antiferromagnetic δ-Mn (lower in r²SCAN than its usual form), ferromagnetic fcc Ni and diamond Ge.", "The relaxed crystal is itself among the listed phases, one from our own calculations."]}, "run_times": {"relaxation_and_ground_state": ["The learned potential PET-OMat, first guess at the structure, which DFT may not use (4 atoms): 8 s on 4 vCPUs (AMD EPYC).", "r²SCAN single point, 5 runs (spin-polarised): from 6 s (4 atoms, 1,024 k-points, light settings) to 50 s (8 atoms, 864 k-points) on 4 vCPUs (Intel Xeon), summing to 1.7 min.", "r²SCAN single point, 3 runs (16 atoms, spin-polarised): from 9 s (256 k-points, light settings) to 57 s (432 k-points) on 16 vCPUs, summing to 79 s.", "r²SCAN relaxation (4 atoms, 9×9×9 k-mesh, spin-polarised, 4 steps): 19 s on 4 vCPUs (Intel Xeon).", "r²SCAN relaxation, 3 runs (spin-polarised, 5 steps): from 11 s (8 atoms, 392 k-points) to 34 s (16 atoms, 256 k-points) on 16 vCPUs (Intel Xeon), summing to 58 s.", "r²SCAN single point with band energies, 2 runs (4 atoms, 16×16×16 k-mesh, spin-polarised): 14 s (bands at 14 k-points) and 19 s (bands at 145 k-points) on 4 vCPUs (Intel Xeon).", "Together these used 47 vCPU-minutes."]}}